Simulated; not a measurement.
{"formula": "SrCa3", "space_group": "Imm2", "property": "Bader charges", "method": {"name": "r²SCAN, with Bader's analysis of the density", "program": "our DFT code", "known_error": "In our tests on over 100 crystals, our DFT code's and VASP's mean charges of an element differed by 0.01 e in the median, and by about 0.3 e at most, in perchlorates, where our DFT code's match a calculation with all the electrons."}, "notes": ["Sites are numbered by element in the order of the structure's list, and are given only where an element's atoms differ by 0.05 e or more.", "A Bader charge is not an oxidation state: in a salt it's usually smaller, and in an alloy it also counts how the atoms share the space.", "Our own script averages the atoms' charges, and gives any maximum of the density on a bond between two like atoms of a non-metal or metalloid to those atoms."], "caution": "Some of these results are doubtful; see the notes after them.", "values": {"mean_charges_e": null}, "structure": {"cell": {"a": 4.052, "b": 13.214, "c": 6.974}, "sites": [["Sr", "2a", 0, 0, 0], ["Ca", "2b", 0, 0.5, 0.0024], ["Ca", "4d", 0, 0.2455, 0.3405]], "relaxed_in": "r²SCAN", "starting_structure": "a calculated one from the Alexandria database"}, "ground_state": {"method": "r²SCAN", "program": "our DFT code", "energy_above_hull_meV_per_atom": 18, "magnetic_order": "ferrimagnetic", "kind_of_order_is_decided_in_this_method": false}, "notes_on_the_results": {"notes": ["A run for this analysis departs from the ground state's: a moment differs by 0.16 μB. So one of the two isn't converged, or they are in different states. For that reason its figures, which follow, don't count as the crystal's values.", "Bader charges, in e, as each element's mean: Sr +0.77 and Ca −0.23.", "The density has maxima away from the nuclei, whose 0.08 electrons per formula unit belong to no atom.", "Where an element's atoms differ, their charges by site are: Ca1 −0.72 and Ca2 +0.02.", "The atoms' regions have mean volumes, in Å³, of: Sr 34.5 and Ca 50.2.", "The remaining notes are on the crystal's structure and ground state.", "The magnetic order is undecided, since a rougher run with opposed spins, which are slight within the atomic spheres, ended near or below parallel spins and wasn't followed up. DFT often gives a metal weak moments that the real one lacks, so this one's may not be real."]}, "run_times": {"this_property": ["Our DFT code, r²SCAN single point with Bader charges, 2 runs (4 atoms, 1,280 k-points, spin-polarised): 48 s to 2.9 min each on 16 vCPUs."]}}